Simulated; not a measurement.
{"formula": "Hg2PaF6", "space_group": "P-31m", "property": "orbital make-up of the electronic states", "method": {"name": "r²SCAN, with Löwdin's projections of the states", "program": "our DFT code", "known_error": "In our tests on 61 crystals, our DFT code and VASP agreed within 0.05 eV on a centre and 1 point on a share nine times in ten, but another choice of orbitals often changes a share by 10 to 60% of itself, and typically moves a centre by 0.1 eV, or by 0.3 for an early metal's d and 0.7 for a metal's p."}, "notes": ["Our DFT code projects the states on free atoms' orbitals, made orthogonal by Löwdin's method, and our own script averages over energy, so counts and shares are approximate.", "A shell's centre is the mean energy of the middle 80% of its filled states, over all its element's atoms, and its marks are the means around their 10% and 90% points. Its count includes its share of the bonds, so a formally empty shell has one too.", "What a shell has below the lowest energy that is counted, as in the 2s bands of N, O and F, is left out, so its count can be short.", "Energies are from the Fermi level, and states are counted down to −12 eV, or −17 for Hg 5d. A shell may have gaps between its marks, so its centre is a mean and needn't be a level. Weight in a distant band can pull a mark far out, and the centre too.", "In reality the 5f states of Pa are much changed by spin–orbit coupling and by correlation, which are left out, so their figures are only a rough guide.", "Densities of states are of both spins, and are converged to about 5%, except beside narrow peaks and in dips. Those at the Fermi level are averaged over about 0.1 eV, so beside a steep edge they take in its tail.", "The d shell of Pa is wide enough to take in part of the neighbours' states, so its weight in the filled states and at the Fermi level can be too high.", "These states are calculated without spin–orbit coupling, which would split Hg 5d.", "The remaining notes are on the crystal's structure and ground state.", "Few compounds of Pa have been made, so a missing competing phase is likelier than usual."], "caution": "Some of these results are doubtful; see the notes after them.", "structure": {"cell": {"a": 5.015, "c": 7.385}, "sites": [["Hg", "2c", "1/3", "2/3", 0], ["Pa", "1b", 0, 0, 0.5], ["F", "6k", 0.3322, 0, 0.326]], "relaxed_in": "r²SCAN", "starting_structure": "a calculated one from the Alexandria database"}, "values": {"filled_shells": {"Hg 5d": {"electrons_per_atom": 10.0, "centre_eV": -5.78, "lower_mark_eV": -6.6, "upper_mark_eV": -4.8}, "Pa 6d": {"electrons_per_atom": 1.3, "centre_eV": -5.05, "lower_mark_eV": -5.9, "upper_mark_eV": -4.2}, "Pa 5f": {"electrons_per_atom": 1.4, "centre_eV": -4.08, "lower_mark_eV": -5.0, "upper_mark_eV": -2.9}, "F 2p": {"electrons_per_atom": 5.4, "centre_eV": -4.13, "lower_mark_eV": -5.6, "upper_mark_eV": -3.0}}, "states_at_the_fermi_level_per_eV_per_atom": 0.071, "mean_states_per_eV_per_atom_in_ranges_from_the_fermi_level": {"−1.5 to 0 eV": 0.081, "−0.3 to 0 eV": 0.08, "0 to 0.3 eV": 0.066, "0 to 1.5 eV": 0.049}, "shares_at_the_fermi_level_percent": {"F 2p": 8, "Hg 5d": 3, "Pa 5f": 1, "Pa 6d": 1, "the rest": 88}, "states_at_the_fermi_level_per_eV_per_atom_of_its_element": {"Hg 5d": 0.009, "Pa 6d": 0.005, "Pa 5f": 0.007, "F 2p": 0.008}}, "ground_state": {"method": "r²SCAN", "program": "our DFT code", "energy_above_hull_meV_per_atom": 38, "magnetic_order": "none"}, "notes_on_the_results": {"notes": ["Within 1.5 eV of the Fermi level the density of states, per eV and atom and averaged over about 0.1 eV, is highest (0.17) at −0.70 eV. It stays above half of that from −0.88 to −0.23 eV. Within 1.5 eV of the Fermi level it is lowest (0.013) at −1.20 eV.", "The rest of the states lies in shells that aren't named, such as most elements' outer s, or in no orbital, as between the atoms. At the Fermi level it is so large that the named shells are a poor description. Most metals' empty p shells aren't projected on, so their neighbours' counts and shares take in part of that weight.", "The remaining notes are on the crystal's structure and ground state.", "The crystal's relaxation moved far from the starting structure.", "r²SCAN puts the filled 5f levels of protactinium too high and the empty ones too low, which can close a gap. Such salts are usually insulators, so the real crystal may well have a gap."]}, "run_times": {"this_property": ["Our DFT code, r²SCAN single point with density of states (9 atoms, 320 k-points, 2,025-point k-mesh for the density of states): 8 s on 16 vCPUs (AMD EPYC)."]}}